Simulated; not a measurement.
{"title": "On fluorinated wurtzite ZnO(10-10), with 11.9 F per nm², one Zn atom takes 2 Me₂amd in exchange for the surface's halide", "sort": "ligand exchange", "process": "A model of a step in thermal atomic layer etching. Materials and reagents are varied systematically, so this pair needn't be a known or workable etch.", "surface": "fluorinated wurtzite ZnO(10-10), with 11.9 F per nm². The reacting atom is one of the top Zn atoms, chosen for its bonds to F. It starts with 4 F and 1 O as neighbours, of which no F is terminal.", "notation": "Each energy is that of its equation's right side less the left, so it's negative where energy is released. What isn't in square brackets is a gas. Me₂amd is N,N'-dimethylacetamidinate.", "series": [{"series": "On fluorides and fluorinated surfaces, a metal atom takes 2 Me₂amd in exchange for the surface's halide", "what_changes": "the surface", "here": "fluorinated wurtzite ZnO(10-10), with 11.9 F per nm²"}, {"series": "On fluorinated wurtzite ZnO(10-10), with 11.9 F per nm², one Zn atom takes 2 of an anionic ligand in exchange for the surface's halide", "what_changes": "the ligand", "here": "Me₂amd"}, {"series": "On fluorinated wurtzite ZnO(10-10), with 11.9 F per nm², one Zn atom takes one Me₂amd after another", "what_changes": "their number", "here": 2}, {"series": "On fluorides and fluorinated surfaces, a metal atom takes as many Me₂amd as its valence", "what_changes": "the surface", "here": "fluorinated wurtzite ZnO(10-10), with 11.9 F per nm²"}], "method": {"slab": "The slab was cut from the bulk crystal, with 4 bilayers, of which the lowest 2 are held. Some of the top layer's O were each exchanged for two F, at places that were sought with the learned potential PET-MAD and ranked in r²SCAN+rVV10. That layer is an oxyfluoride, with about a quarter of the F below the surface. Its back has the same ending, which is held too. For this record DFT relaxed all but the 72 held atoms of the slab's 144 (Zn₆₄O₄₈F₃₂), in a periodic cell of 12.23 by 12.23 Å at 116° (1.34 nm²) that is 32.5 Å high.", "dft": "Plane-wave PAW DFT in our DFT code, with a cutoff of 570 eV (around which the plane waves fade out), the Γ point alone, Gaussian smearing of 0.02 eV and a dipole correction. Each gas is one molecule in a box, at the same cutoff. Structures were converged on r²SCAN+rVV10's own forces, to 0.03 eV/Å unless a doubt says otherwise, by our optimiser, in which a learned potential only chooses the next point. Each energy is then a single point with a search for lower electronic states, magnetic ones included. The values in HSE06-D3(BJ), rev-vdW-DF2, RPBE and ωB97M-V are such single points on r²SCAN+rVV10's structures, and not those methods' own minima or saddles. RPBE has no dispersion term, so can put a state that dispersion binds, as it does a large adsorbed molecule, far too high.", "search": "Each changed surface was searched with the potential PET-MAD-S 1.6, learned from r²SCAN without spin, with D3(BJ) added, in 144 to 624 relaxations from random starts, short hot dynamics, ligands placed anew and hops of anions. Only forms in which every ligand is whole and bonded to the reacting atom, and no other metal atom has moved by over 1.6 Å, were counted. Those counts include a deeper search, from new starts and with more moves of anions, for the surface with 2 Me₂amd on its Zn atom and 2 F fewer and the surface without its Zn atom and 2 F. The vacancy was also searched without the limit on moves, which gained 0.1 eV at most. More starts were then made from these states' forms and their relatives' (with other ligands, or more or fewer, on this slab or a like one), and most were first relaxed and ranked with a second learned potential. Such a start led DFT to the given form of [the surface with 1 Me₂amd on its Zn atom and 1 F fewer] and [the surface with 2 Me₂amd on its Zn atom and 2 F fewer]. This record's counts and times leave out that ranking, and the starts that weren't kept. Molecules' shapes and spins were searched with the learned potential OrbMol-v2. DFT relaxed the lowest one or few of each, and its own lowest is given. A lower form may exist."}, "known_errors": ["This sort missed our check against the temperatures at which chlorosilanes and TiCl₄ begin to etch fluoride powders, which tests only an order. Over 17 cases, the energy of an atom's whole removal from one flat face in r²SCAN+rVV10 put 28 of 38 like pairs (74%) in the measured order, where the mark was 75% and chance gives 50%. Those cases rest on seven slabs, and no other ligand or sort of surface was tested.", "A search with twice the effort and another seed led DFT to a form of one of the changed surfaces over 0.1 eV lower in 11 of 46 repeated cases (by up to 1.33 eV). Those repeats were made without any deeper search. On halides, slabs with 1.5 to 2.1 times the atoms changed 12 cases' energies by 0.076 eV on average (2.1% of their mean size), and by at most 0.22. VASP, on the same structures and where it found the same total moments, changed 26 cases' energies by 0.035 eV on average (1.3% of their mean size), and by at most 0.18. A finer k-mesh changed 24 cases' energies by 0.007 eV on average (0.2% of their mean size), and by at most 0.08.", "With two or more ligands on the atom, one search alone can miss a far lower form. ", "Molecules and crystals passed our check of the changes between like cases, against measured or tabulated enthalpies, which include the vibrations that these energies lack. r²SCAN+rVV10's mean errors, with their shares of the enthalpies' mean size, were 0.17 eV (5%) for 19 sublimations of halides, 0.10 eV (9%) for 13 gaseous dimers and adducts, 0.31 eV (33%) for 9 gas reactions that each exchange two to four F for Cl (half of it from InF₃ alone) and 0.33 eV (35%) for 4 reactions that form gaseous acetylacetonates. In the first two groups its values mostly lie above the enthalpies. On r²SCAN+rVV10's structures the four shares were 4, 8, 50 and 52% in HSE06-D3(BJ); 11, 10, 39 and 46% in rev-vdW-DF2; 43, 42, 41 and 53% in RPBE; 4, 5, 35 and 24% in ωB97M-V.", "Energies are electronic ones, extrapolated to no smearing, with no zero-point, thermal or entropy terms and no spin–orbit coupling. They hold for this slab and coverage, and the slab's size wasn't varied for this case.", "These are differences between minima. No barrier was calculated, nor any decomposition of the ligands, and each gas is the one written molecule, though some would condense or form larger ones."], "doubts": ["Some of these results are doubtful; see the notes after them."], "values": [{"quantity": "energy to take up the last ligand from its acid", "definition": "[the surface with 1 Me₂amd on its Zn atom and 1 F fewer] + H(Me₂amd) → [the surface with 2 Me₂amd on its Zn atom and 2 F fewer] + HF", "eV": {"r²SCAN+rVV10": -0.68, "HSE06-D3(BJ)": -0.6, "rev-vdW-DF2": -0.48, "RPBE": 0.87, "ωB97M-V": -0.71}, "agreement": "The 4 methods with dispersion agree on the sign, and span 0.23 eV, or 34% of r²SCAN+rVV10's value. RPBE, without dispersion, has the opposite sign to r²SCAN+rVV10."}, {"quantity": "energy for the atom to leave with its ligands", "definition": "[the surface with 2 Me₂amd on its Zn atom and 2 F fewer] → [the surface without its Zn atom and 2 F] + Zn(Me₂amd)₂", "eV": {"r²SCAN+rVV10": 4.13, "HSE06-D3(BJ)": 3.73, "rev-vdW-DF2": 3.35, "RPBE": 0.49, "ωB97M-V": 4.11}, "agreement": "The 4 methods with dispersion agree on the sign, and span 0.78 eV, or 19% of r²SCAN+rVV10's value. RPBE, without dispersion, has the same sign as r²SCAN+rVV10."}, {"quantity": "energy for the atom to leave as its plain halide", "definition": "[the starting surface] → [the surface without its Zn atom and 2 F] + ZnF₂", "eV": {"r²SCAN+rVV10": 2.76, "HSE06-D3(BJ)": 2.6, "rev-vdW-DF2": 2.21, "RPBE": 1.41, "ωB97M-V": 2.68}, "agreement": "The 4 methods with dispersion agree on the sign, and span 0.55 eV, or 20% of r²SCAN+rVV10's value. RPBE, without dispersion, has the same sign as r²SCAN+rVV10."}, {"quantity": "energy of the whole removal from this site", "definition": "[the starting surface] + 2 H(Me₂amd) → [the surface without its Zn atom and 2 F] + Zn(Me₂amd)₂ + 2 HF", "eV": {"r²SCAN+rVV10": 2.69, "HSE06-D3(BJ)": 2.45, "rev-vdW-DF2": 2.27, "RPBE": 1.74, "ωB97M-V": 2.65}, "agreement": "The 4 methods with dispersion agree on the sign, and span 0.42 eV, or 16% of r²SCAN+rVV10's value. RPBE, without dispersion, has the same sign as r²SCAN+rVV10."}], "notes": ["With 1 Me₂amd, 1 of the surface's own O has changed site. That state's energy includes this, on which the methods can differ much.", "With 1 Me₂amd, the Zn atom has moved 4.6 Å from its site, and is already partly removed.", "With 2 Me₂amd, 1 of the surface's own O has changed site. That state's energy includes this, on which the methods can differ much.", "With 2 Me₂amd, the Zn atom has moved 4.2 Å from its site, and is already partly removed.", "Around the vacancy, 1 of the surface's own O has changed site. That state's energy includes this, on which the methods can differ much."], "states": {"about": "All of these are r²SCAN+rVV10's, unless a key names another method. An atom's number is its place in the cell, and a bonded neighbour is any atom within about 1.3 times the sum of the covalent radii. A slab's gap and edges are those of the whole thin slab at its k-points, surface states and underside included, so they aren't the material's own. Where a molecule has no bound empty level, its LUMO is a state of its box. The dipole is the whole cell's, and is positive where its positive end is on top. Numbers differ from state to state. Positions are those of the reacting atom, its ligands and their bonded neighbours, or of the atoms around a vacancy, with the vacuum along +z.", "each": [{"state": "the starting surface", "formula": "Zn₆₄O₄₈F₃₂", "bonded_neighbours_Å": {"Zn131": "F139 1.92, F144 1.94, F122 2.08, F107 2.23, O117 2.01"}, "bonds_that_tie_it_to_the_surface_Å": {"Zn131": [1.92, 1.94, 2.01, 2.08, 2.23]}, "bader_charges_e": {"Zn131": 1.46}, "gap_eV": {"r²SCAN+rVV10": 1.79, "HSE06-D3(BJ)": 3.08}, "band_edges_from_the_vacuum_eV": {"r²SCAN+rVV10": {"highest_filled": -7.93, "lowest_empty": -6.14}, "HSE06-D3(BJ)": {"highest_filled": -8.88, "lowest_empty": -5.8}}, "dipole_e_Å": -0.04, "positions_Å": "F107 -1.09 4.79 15.83; O117 0.61 7.13 16.27; F122 1.87 4.48 16.88; Zn131 0.19 5.58 17.47; F139 -0.90 4.21 18.26; F144 0.99 6.71 18.82"}, {"state": "the surface with 1 Me₂amd on its Zn atom and 1 F fewer", "formula": "Zn₆₄C₄H₉N₂O₄₈F₃₁", "other_starts_relaxed_by_dft_lie_higher_by_eV": [0.26, 0.35, 0.47, 0.47], "bonded_neighbours_Å": {"Zn131": "F138 1.92, F143 1.99, N148 1.94, O126 1.96"}, "bonds_that_tie_it_to_the_surface_Å": {"Zn131": [1.92, 1.96, 1.99]}, "ligands'_bonds_to_metal_atoms_Å": ["Me₂amd: N144–Zn129 2.22, N144–Zn134 2.07, N148–Zn131 1.94"], "rise_from_its_starting_place_Å": 1.35, "bader_charges_e": {"Zn131": 1.36, "N144": -1.23, "N148": -1.28, "sum over the ligands": -0.43}, "gap_eV": {"r²SCAN+rVV10": 1.69, "HSE06-D3(BJ)": 2.96}, "dipole_e_Å": 1.29}, {"state": "the surface with 2 Me₂amd on its Zn atom and 2 F fewer", "formula": "Zn₆₄C₈H₁₈N₄O₄₈F₃₀", "other_starts_relaxed_by_dft_lie_higher_by_eV": [0.41, 0.44, 0.69, 0.92, 0.92, 0.93, 0.95], "bonded_neighbours_Å": {"Zn131": "N162 1.95, N147 1.98, F142 1.96, O126 1.96"}, "bonds_that_tie_it_to_the_surface_Å": {"Zn131": [1.96, 1.96]}, "ligands'_bonds_to_metal_atoms_Å": ["Me₂amd: N143–Zn129 2.16, N143–Zn134 2.08, N147–Zn131 1.98", "Me₂amd: N158–Zn130 2.16, N158–Zn133 2.14, N162–Zn131 1.95"], "rise_from_its_starting_place_Å": 1.41, "bader_charges_e": {"Zn131": 1.28, "N143": -1.22, "N147": -1.29, "N158": -1.24, "N162": -1.3, "sum over the ligands": -0.94}, "gap_eV": {"r²SCAN+rVV10": 1.69, "HSE06-D3(BJ)": 2.77}, "band_edges_from_the_vacuum_eV": {"r²SCAN+rVV10": {"highest_filled": -5.27, "lowest_empty": -3.57}, "HSE06-D3(BJ)": {"highest_filled": -5.93, "lowest_empty": -3.16}}, "dipole_e_Å": 1.86, "positions_Å": "O126 -0.80 9.90 17.05; Zn129 -4.31 8.46 17.49; Zn130 3.56 11.01 17.38; Zn131 -0.23 9.51 18.88; Zn133 2.25 8.43 17.51; Zn134 -2.50 10.78 17.51; F142 0.69 7.82 18.51; N143 -3.50 9.76 19.02; C144 -4.51 10.67 19.61; C145 -2.94 8.91 19.95; C146 -3.85 8.15 20.88; N147 -1.66 8.72 19.99; C148 -1.12 7.69 20.88; H149 -5.06 11.18 18.82; H150 -4.01 11.45 20.20; H151 -5.22 10.16 20.26; H152 -3.58 7.09 20.88; H153 -3.76 8.51 21.91; H154 -4.89 8.21 20.57; H155 -1.38 6.69 20.53; H156 -1.48 7.81 21.91; H157 -0.03 7.75 20.88; N158 3.01 9.72 19.03; C159 4.24 9.15 19.60; C160 2.32 10.56 19.85; C161 3.02 11.27 20.97; N162 1.03 10.77 19.68; C163 0.38 11.83 20.44; H164 4.55 8.31 18.97; H165 4.07 8.76 20.60; H166 5.06 9.87 19.63; H167 2.80 12.34 20.92; H168 2.66 10.90 21.94; H169 4.10 11.16 20.92; H170 0.75 12.82 20.16; H171 0.51 11.70 21.52; H172 -0.69 11.83 20.22"}, {"state": "H(Me₂amd)", "formula": "C₄H₁₀N₂", "other_starts_relaxed_by_dft_lie_higher_by_eV": [0.05], "bonded_neighbours_Å": {"H1": "N2 1.00"}, "bader_charges_e": {"H1": 0.39, "N6": -1.24}}, {"state": "HF", "formula": "HF", "bonded_neighbours_Å": {"H1": "F2 0.92"}, "bader_charges_e": {"H1": 0.72, "F2": -0.72}}, {"state": "the surface without its Zn atom and 2 F", "formula": "Zn₆₃O₄₈F₃₀", "other_starts_relaxed_by_dft_lie_higher_by_eV": [0.12, 0.54, 0.57], "bonded_neighbours_Å": {"F141": "Zn113 2.04, Zn101 2.05, Zn132 2.16", "F122": "Zn110 1.92, Zn115 1.98", "Zn113": "O126 1.84, O97 1.94, F124 1.99, F141 2.04", "Zn112": "O127 1.84, O95 1.94, F124 1.99, F106 2.04", "Zn101": "O99 1.93, O79 1.94, O76 1.96, F141 2.05", "Zn135": "O128 1.86, O120 1.96, F139 1.93, F106 2.23", "Zn91": "O78 1.94, O96 1.94, O76 1.95, F106 2.04", "O117": "Zn90 1.93, Zn109 1.94, Zn132 1.97, Zn130 2.05"}, "gap_eV": {"r²SCAN+rVV10": 1.8, "HSE06-D3(BJ)": 3.09}, "dipole_e_Å": 0.03, "positions_Å": "Zn91 -0.54 4.08 14.19; Zn101 1.22 6.85 14.25; Zn112 -2.98 5.39 16.13; Zn113 -1.09 8.41 16.19; O117 2.30 10.07 16.04; F122 2.46 4.15 17.10; Zn135 -1.55 2.36 17.23; F141 0.70 7.43 16.14"}, {"state": "Zn(Me₂amd)₂", "formula": "ZnC₈H₁₈N₄", "bonded_neighbours_Å": {"Zn1": "N6 2.02, N17 2.02, N21 2.02, N2 2.02, C19 2.42, C4 2.42"}, "bader_charges_e": {"Zn1": 1.22, "N2": -1.3, "N6": -1.3, "N17": -1.3, "N21": -1.3}, "homo_lumo_gap_eV": {"r²SCAN+rVV10": 4.28, "HSE06-D3(BJ)": 4.53}, "positions_Å": "Zn1 9.93 9.33 10.34; N2 8.19 8.30 10.17; C3 7.26 7.41 10.80; C4 8.04 8.75 8.93; C5 6.89 8.41 8.04; N6 9.03 9.55 8.54; C7 9.05 10.16 7.24; H8 6.26 7.85 10.92; H9 7.14 6.46 10.26; H10 7.62 7.17 11.80; H11 7.24 7.86 7.17; H12 6.42 9.33 7.66; H13 6.13 7.82 8.54; H14 9.98 10.72 7.13; H15 9.03 9.42 6.43; H16 8.22 10.86 7.07; N17 11.80 8.85 10.93; C18 12.92 7.96 10.80; C19 11.81 9.89 11.75; C20 12.99 10.21 12.62; N21 10.68 10.59 11.72; C22 10.46 11.75 12.54; H23 12.67 7.18 10.09; H24 13.19 7.47 11.75; H25 13.82 8.47 10.43; H26 12.85 11.13 13.18; H27 13.89 10.32 12.00; H28 13.18 9.39 13.31; H29 10.51 11.54 13.61; H30 11.16 12.57 12.33; H31 9.46 12.13 12.33"}, {"state": "ZnF₂", "formula": "ZnF₂", "bonded_neighbours_Å": {"Zn1": "F3 1.71, F2 1.71"}, "bader_charges_e": {"Zn1": 1.36, "F3": -0.68}}]}, "notes_on_the_results": {"doubts": ["In the surface with 2 Me₂amd on its Zn atom and 2 F fewer the ligands come within 2.1 Å of their periodic images, so its energy is that of a crowded layer."]}, "run_times": ["r²SCAN+rVV10 relaxation in our DFT code, with the learned potential PET-MAD choosing the steps, 21 runs (141 to 172 atoms): 41 to 274 s each on 16 vCPUs (AMD EPYC, AMD EPYC 9755, Intel Xeon, Intel Xeon 6975P-C).", "r²SCAN+rVV10 single point in our DFT code, with a search for lower electronic states, 21 runs (141 to 172 atoms): 67 to 270 s each on 16 vCPUs (AMD EPYC, AMD EPYC 9755, Intel Xeon, Intel Xeon 6975P-C).", "search for low forms with the learned potential PET-MAD and D3(BJ), 8 runs (141 to 172 atoms): 1,635 to 6,121 s each on 16 vCPUs (AMD EPYC).", "search for low forms with the learned potential PET-MAD and D3(BJ) (144 atoms): 1,918 s on 32 vCPUs (AMD EPYC).", "rev-vdW-DF2 single point in our DFT code, with a search for lower electronic states, 5 runs (141 to 172 atoms): 48 to 151 s each on 16 vCPUs (AMD EPYC, AMD EPYC 9755, Intel Xeon 6975P-C).", "RPBE single point in our DFT code, with a search for lower electronic states, 5 runs (141 to 172 atoms): 33 to 142 s each on 16 vCPUs (AMD EPYC, AMD EPYC 9755, AMD EPYC 9R45).", "HSE06-D3(BJ) single point in our DFT code, with a search for lower electronic states (144 atoms): 15 s on one H200.", "ωB97M-V single point in our DFT code, with a search for lower electronic states (144 atoms): 29 s on one H200.", "HSE06-D3(BJ) single point in our DFT code, with a search for lower electronic states, 2 runs (158 to 172 atoms): 20 s each on one H100.", "ωB97M-V single point in our DFT code, with a search for lower electronic states, 2 runs (158 to 172 atoms): 37 to 38 s each on one H100.", "search for a molecule's low forms with the learned potential OrbMol-v2, 4 runs (2 to 31 atoms): 10 to 80 s each on 8 vCPUs (AMD EPYC, Intel Xeon).", "r²SCAN+rVV10 relaxation of a molecule in our DFT code, with the learned potential OrbMol-v2 choosing the steps, 5 runs (2 to 31 atoms): 12 to 89 s each on 16 vCPUs (AMD EPYC).", "r²SCAN+rVV10 single point of a molecule in our DFT code, with a search for lower electronic states, 4 runs (2 to 16 atoms): 30 to 47 s each on 8 vCPUs (AMD EPYC).", "rev-vdW-DF2 single point of a molecule in our DFT code, with a search for lower electronic states, 3 runs (2 to 16 atoms): 16 to 47 s each on 8 vCPUs (AMD EPYC).", "RPBE single point of a molecule in our DFT code, with a search for lower electronic states, 3 runs (2 to 16 atoms): 9 to 29 s each on 8 vCPUs (AMD EPYC).", "HSE06-D3(BJ) single point of a molecule in our DFT code, with a search for lower electronic states (16 atoms): 27 s on 16 vCPUs (AMD EPYC).", "ωB97M-V single point of a molecule in our DFT code, with a search for lower electronic states (16 atoms): 129 s on 16 vCPUs (AMD EPYC).", "HSE06-D3(BJ) single point of a molecule in our DFT code, with a search for lower electronic states, 2 runs (2 to 3 atoms): 19 to 22 s each on 8 vCPUs (AMD EPYC).", "ωB97M-V single point of a molecule in our DFT code, with a search for lower electronic states, 2 runs (2 to 3 atoms): 60 to 66 s each on 8 vCPUs (AMD EPYC).", "HSE06-D3(BJ) single point in our DFT code, with a search for lower electronic states, 2 runs (141 atoms): 345 to 509 s each on 16 vCPUs (AMD EPYC, Intel Xeon).", "ωB97M-V single point in our DFT code, with a search for lower electronic states, 2 runs (141 atoms): 937 to 1,202 s each on 16 vCPUs (AMD EPYC).", "r²SCAN+rVV10 single point of a molecule in our DFT code, with a search for lower electronic states (31 atoms): 50 s on 16 vCPUs (AMD EPYC).", "rev-vdW-DF2 single point of a molecule in our DFT code, with a search for lower electronic states (31 atoms): 47 s on 16 vCPUs (AMD EPYC).", "RPBE single point of a molecule in our DFT code, with a search for lower electronic states (31 atoms): 29 s on 16 vCPUs (Intel Xeon).", "HSE06-D3(BJ) single point of a molecule in our DFT code, with a search for lower electronic states (31 atoms): 15 s on one H200.", "ωB97M-V single point of a molecule in our DFT code, with a search for lower electronic states (31 atoms): 34 s on one H200."]}